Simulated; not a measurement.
{"formula": "Ba3OsN3", "space_group": "P6_3/m", "property": "effective masses", "method": {"name": "r²SCAN without spin–orbit coupling or phonons, as the bare bands' conductivity masses, averaged over each edge's carriers at 300 K", "program": "The DFT code and BoltzTraP2 26.3.1", "known_error": "We have no test on magnets, whose masses depend strongly on the functional."}, "notes": ["A carrier's mass is the harmonic mean over directions.", "The distance to the next band is the least at one k-point, among the states within 0.1 eV of the edge.", "Spin–orbit coupling on its heavy atoms can change the masses markedly.", "The moments are held in their order, which a real crystal may have lost at 300 K. Another order, even of nearly the same energy, can halve or double a heavy mass.", "Coordinates of k are in the reciprocal axes of the conventional cell.", "The remaining notes are on the crystal's structure and ground state.", "The magnetic orders were compared without spin–orbit coupling, which is strong on Os, and can change which is lowest.", "r²SCAN can choose the wrong magnetic order, or give one to a crystal that really has none."], "caution": "Some of these results are doubtful; see the notes after them.", "values": {"electron_mass_mₑ": 1.5, "electron_masses_by_direction_mₑ": {"in the ab plane": 4.3, "along c": 0.67}, "electron_density_of_states_mass_mₑ": 4.5, "effective_density_of_conduction_states_at_300_K_per_cm3": 2.4e+20, "conduction_bottom_at": "near k = (0.1, 0.19, 0.5)", "distance_to_the_next_conduction_band_of_its_spin_eV": 0.05, "hole_mass_mₑ": 2.3, "hole_masses_by_direction_mₑ": {"in the ab plane": 15, "along c": 0.86}, "hole_density_of_states_mass_mₑ": 6.1, "effective_density_of_valence_states_at_300_K_per_cm3": 3.8e+20, "valence_top_at": "Γ", "distance_to_the_next_valence_band_of_its_spin_eV": 0.0}, "structure": {"cell": {"a": 8.165, "c": 5.636}, "sites": [["Ba", "6h", 0.3631, 0.1015, 0.25], ["Os", "2c", "1/3", "2/3", 0.25], ["N", "6h", 0.1161, 0.6832, 0.25]], "relaxed_in": "r²SCAN", "starting_structure": "a calculated one from the Materials Project"}, "ground_state": {"method": "r²SCAN", "program": "dft", "energy_above_hull_meV_per_atom": 0, "magnetic_order": "antiferromagnetic"}, "notes_on_the_results": {"notes": ["Two bands of one spin meet at the valence top, to within 5 meV.", "HSE06 puts the valence top at A, so the holes' masses may differ from these.", "The real crystal may be a metal, without these band edges.", "The remaining notes are on the crystal's structure and ground state.", "Without a U, the gap in r²SCAN of a compound with moments on an open d shell can be several times too narrow."]}, "run_times": {"this_property": ["r²SCAN single point with band energies, 7 runs (14 atoms, 175 k-points, spin-polarised): from 15 s (bands at 1 k-point) to 73 s (bands at 320 k-points) on 16 vCPUs (AMD EPYC), summing to 4.8 min.", "BoltzTraP2, band interpolation and Boltzmann transport (14 atoms, 16 bands, 426 irreducible k-points): 26 s on 4 vCPUs (Intel Xeon).", "Together these used 79 vCPU-minutes."]}}